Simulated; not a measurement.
{"formula": "InSiTe3", "space_group": "C2/m", "property": "point defect", "of": {"defect": "Sb on Te's site", "site": ["Te", "8j", 0.2449, 0.1696, 0.7413]}, "method": {"name": "HSE06 supercell at one k-point, with the atoms held where r²SCAN+rVV10 left them after a search in PBEsol, and corrected for its size", "program": "VASP 6.6.1, with our DFT code for the band gap and the permittivities, and pydefect 0.10.1 for the correction"}, "notes": ["Charges from +1 to −1 were calculated, in a supercell of 50 atoms whose images lie 11.9 Å apart. There, at one mean-value k-point, away from Γ, VASP relaxed eleven defect structures with PBEsol, and then, with r²SCAN+rVV10, the best at each charge that the defect held. A relaxation stops, often at its first step in the second functional, once it is predicted to gain under 4 meV more in the first or 8 meV in the second, and that gain is counted. One that runs out of steps may have up to 50 meV left. The size correction (after Kumagai and Oba) uses a static permittivity of 8 to 20 by axis. Of two sites it is on the one that is lowest at a charge of −1, by 0.05 eV in PBEsol. Its other charges were started only there, and on another site its levels may differ.", "Only the nearest neighbours are listed, so longer bonds may be left out.", "The remaining notes are on the crystal's structure and ground state.", "Without spin–orbit coupling, a narrow gap in r²SCAN+rVV10 of a compound of Sb, Te, Hg or Tl can be too wide as well as too narrow.", "With spin–orbit coupling a gap in r²SCAN+rVV10 is usually too narrow, so it needn't be nearer the real one than the gap without."], "structure": {"cell": {"a": 7.067, "b": 12.245, "c": 7.675, "beta": 107.58}, "sites": [["In", "4g", 0, 0.1669, 0], ["Si", "4i", 0.4477, 0, 0.8418], ["Te", "4i", 0.2461, 0, 0.2591], ["Te", "8j", 0.2449, 0.1696, 0.7413]], "relaxed_in": "r²SCAN+rVV10", "starting_structure": "a calculated one from the Alexandria database"}, "values": {"host_band_gap_eV": 1.1, "stable_charges": [1, -1], "transition_levels": [{"charges": "+1/-1", "above_valence_band_eV": 0.45, "below_conduction_band_eV": 0.65}]}, "ground_state": {"method": "r²SCAN+rVV10", "program": "our DFT code", "energy_above_hull_meV_per_atom": 0, "magnetic_order": "none"}, "notes_on_the_results": {"notes": ["VASP then ran HSE06 on three of the defect's structures and on the perfect cell, with the atoms held. Those are the states that were stable in r²SCAN or might become so, and the hybrid hasn't tested any other charge. The valence-band top is the perfect cell's highest level, moved by r²SCAN's step from its k-point to the true top, and the gap of 1.1 eV is HSE06's by our DFT code. These values leave out spin–orbit coupling, which narrows the ground state's gap by 0.14 eV.", "As the Fermi level rises through the gap, the defect's charge goes from +1 to −1. (+1/−1) lies 0.45 eV above the valence-band top and 0.65 eV below the conduction-band bottom. It takes more than one electron at once (negative U), and there the charge 0 lies 0.11 eV higher.", "Counting from the valence-band top, the study from r²SCAN+rVV10's energies, in the same gap, has (+1/0) at 0.35 eV; (0/−1) at 0.43 eV.", "At a charge of −1, it has 1 Si at 2.56 Å and 2 In at 2.88 Å, where Te had 1 Si at 2.51 Å and 2 In at 3.00 Å. At a charge of +1, it has 1 Si at 2.78 Å, 1 In at 2.81 Å and 1 Te at 2.92 Å, where Te had 1 Si at 2.51 Å and 2 In at 3.00 Å (of which 1 In is now 4.29 Å away), and lies 1.3 Å off the site, and one In atom has moved 0.8 Å off its site."], "on_the_method": {"known_error": "Only two deep acceptors' levels were checked, which were 0.06 and 0.13 eV deeper than measured."}}, "run_times": {"this_property": ["Our DFT code, r²SCAN single point, 2 runs (10 atoms): 6 s (30 k-points) and 16 s (135 k-points) on 4 vCPUs (AMD EPYC).", "Our DFT code, r²SCAN single point with band energies (10 atoms, 80 k-points, bands at 131 k-points): 10 s on 16 vCPUs (AMD EPYC).", "Our DFT code, r²SCAN single point with band energies, 2 runs (10 atoms, 80 k-points): 12 s (bands at 35 k-points) and 12 s (bands at 30 k-points) on 4 vCPUs (AMD EPYC).", "Our DFT code, HSE06 single point with band energies (10 atoms, 48 k-points, bands at 5 k-points): 2.3 min on 16 vCPUs (AMD EPYC).", "Our DFT code, r²SCAN single point with band energies (10 atoms, 4×4×4 k-mesh, bands at 4 k-points): 12 s on 4 vCPUs (AMD EPYC).", "Our DFT code, r²SCAN DFPT Γ-point phonons, permittivity and Born charges with their ground state (10 atoms, 80 k-points, 7×7×7 k-mesh for the density and further k-points of its own for the field's response): 2.3 min on 16 vCPUs (AMD EPYC).", "pydefect, finite-size charge corrections, 12 runs: 2 to 3 s each on 4 vCPUs (AMD EPYC), summing to 30 s.", "Its runs, timed or not, include those on the perfect crystal, and the semilocal search for the defect's structures."]}}